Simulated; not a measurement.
{"formula": "Sr5PdPt", "space_group": "P2_1/m", "property": "plasma frequency and Fermi velocity", "method": {"name": "r²SCAN", "program": "The DFT code and BoltzTraP2 26.3.1", "known_error": "In our tests on 28 metals, its plasma frequencies missed the measured ones by 13% in the median and were mostly too high, most of all in the magnets Fe and FeSn, at 1.7 and 2.6 times the measured."}, "notes": ["BoltzTraP2 interpolated the bands from 819 irreducible k-points. The sums over the Fermi surface are at 300 K, without spin–orbit coupling. The plasma frequency is Drude's, unscreened. All electrons are taken to have one mean free path λ, which isn't calculated. Correlations that make electrons heavier are left out."], "structure": {"cell": {"a": 8.479, "b": 4.46, "c": 14.168, "beta": 92.67}, "sites": [["Sr", "2e", 0.0661, 0.25, 0.1778], ["Sr", "2e", 0.3469, 0.25, 0.7776], ["Sr", "2e", 0.35, 0.25, 0.3716], ["Sr", "2e", 0.6764, 0.25, 0.9816], ["Sr", "2e", 0.8611, 0.25, 0.4286], ["Pd", "2e", 0.9397, 0.25, 0.6573], ["Pt", "2e", 0.4383, 0.25, 0.1509]], "relaxed_in": "r²SCAN", "starting_structure": "a calculated one from the Alexandria database"}, "values": {"plasma_frequency_eV": 1.94, "rms_fermi_velocity_1e5_m_per_s": 3.3, "resistivity_times_mean_free_path_1e-16_ohm_m2": 45.5, "lowest_plasma_frequency_eV": 1.44, "highest_plasma_frequency_eV": 2.3, "resistivity_times_mean_free_path_along_best_axis_1e-16_ohm_m2": 33.2, "resistivity_times_mean_free_path_along_worst_axis_1e-16_ohm_m2": 77.4}, "ground_state": {"method": "r²SCAN", "program": "dft", "energy_above_hull_meV_per_atom": 53, "magnetic_order": "none"}, "notes_on_the_results": {"notes": ["The plasma frequency is 2.30 eV normal to the bc plane, 1.98 along b and 1.44 along c, with a root mean square of 1.94. On their own k-mesh, these sums have 0.50 states per eV and atom at the Fermi level.", "The resistivity times λ is 33.2 × 10⁻¹⁶ Ω m² along a, 43.6 along b and 77.4 normal to the ab plane, with a harmonic mean of 45.5."]}, "run_times": {"this_property": ["r²SCAN single point with band energies, 7 runs (14 atoms, 100 k-points): from 13 s (bands at 49 k-points) to 87 s (bands at 320 k-points) on 16 vCPUs, summing to 5.1 min.", "BoltzTraP2, band interpolation and Boltzmann transport, 4 runs (14 atoms, 7 bands): from 2 s (49 irreducible k-points) to 5 s (819 irreducible k-points) on 4 vCPUs (AMD EPYC), summing to 11 s.", "Together these used 82 vCPU-minutes."]}}